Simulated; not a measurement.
{"formula": "Ag2SnTeS2", "space_group": "Cmc2_1", "property": "band gap under pressure", "method": {"name": "r²SCAN+rVV10, from cells of slightly less and more volume with the shape and atoms relaxed, at 0 K", "program": "our DFT code", "known_error": "In our tests of r²SCAN on nine mostly stiff crystals without moments, the gap's dE/d ln V was on average 1.0 eV from the measured one and its dE/dP 7 meV per GPa, though a soft crystal's error per GPa can be many times that."}, "notes": ["The slopes leave out spin–orbit coupling, which can change them.", "The remaining notes are on the crystal's structure and ground state.", "r²SCAN+rVV10 puts Cu's and Ag's filled d levels too high, so such a compound's gap is typically 0.6 to 1.1 eV too narrow, and can close."], "structure": {"cell": {"a": 12.358, "b": 7.323, "c": 7.091}, "sites": [["Ag", "8b", 0.1831, 0.1474, 0], ["Sn", "4a", 0, 0.3117, 0.4404], ["Te", "4a", 0, 0.3203, 0.8373], ["S", "8b", 0.1658, 0.1672, 0.3528]], "relaxed_in": "r²SCAN+rVV10", "starting_structure": "a calculated one from the Alexandria database"}, "values": {"gap_slope_with_pressure_meV_per_GPa": 28.9, "gap_slope_with_log_volume_eV": -1.47, "least_direct_gap_slope_with_log_volume_eV": -1.47, "hydrostatic_bulk_modulus_GPa": 50.8}, "ground_state": {"method": "r²SCAN+rVV10", "program": "our DFT code", "energy_above_hull_meV_per_atom": 79, "band_gap_eV": 0.52, "band_gap_with_spin_orbit_eV": 0.5, "magnetic_order": "none"}, "repeats": [{"of": "a calculation under pressure", "report": ["This is VASP's calculation of the response to pressure, in r²SCAN+rVV10, after the crystal was relaxed again.", "Under pressure: with 2% less and more volume (steps of 0.02 in ln V), and the shape and atoms relaxed, the pressure changes by +1.06 and −0.97 GPa, which is a bulk modulus of 50.7 GPa.", "The r²SCAN+rVV10 gap changes by +29 meV when squeezed and by −27 meV when stretched, so dE/d ln V is −1.39 eV and dE/dP is 27.5 meV per GPa.", "The gap stays direct, so the least direct gap has the same slope.", "To allow for noise, this repeat takes a kink 1.5 times as large as a first run would. It may leave a strained cell's shape less fully relaxed, and doesn't refine its search for the band edges."], "run_times": {"this_calculation": ["The learned potential PET-OMat, finite-difference Hessian to precondition DFT's relaxation, 4 runs (12 atoms): 8 to 10 s each on 4 vCPUs (Intel Xeon), summing to 34 s."]}}], "notes_on_the_results": {"notes": ["With 2% less and more volume (steps of 0.02 in ln V), and the shape and atoms relaxed, the pressure changes by +1.06 and −0.97 GPa, which is a bulk modulus of 50.8 GPa. Each 1% of volume changes a by 0.38%, b by 0.42% and c by 0.20%.", "The r²SCAN+rVV10 gap changes by +31 meV when squeezed and by −27 meV when stretched, so dE/d ln V is −1.47 eV and dE/dP is 28.9 meV per GPa.", "The gap stays direct, so the least direct gap has nearly the same slope."]}, "run_times": {"this_property": ["Our DFT code, r²SCAN+rVV10 relaxation in a fixed cell, 8 runs (12 atoms, 120 k-points): from 14 s (1 step) to 40 s (5 steps) on 16 vCPUs (AMD EPYC), summing to 3.6 min.", "Our DFT code, r²SCAN+rVV10 single point with band energies, 3 runs (12 atoms, 72 k-points, bands at 36 k-points): 11 to 14 s each on 16 vCPUs (AMD EPYC), summing to 38 s.", "Together these used 67 vCPU-minutes."]}}